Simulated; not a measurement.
{"formula": "Cs2PdC2", "space_group": "P-3m1", "property": "infrared spectrum", "method": {"name": "r²SCAN, from the harmonic vibrations at Γ and the Born charges", "program": "dft", "known_error": "In our tests of r²SCAN on 200 measured infrared and Raman lines of 41 crystals, half of the frequencies were within 1.6% and nine in ten within 7%, soft ones worst, but no intensity was compared with a measurement."}, "notes": ["By symmetry, the optical modes are 2A1g + 2Eg, seen in Raman spectra alone; and 2A2u + 2Eu, seen in infrared spectra alone.", "Only a few kinds of bond are examined in naming a mode's motion, so it may also stretch others.", "The lines are at their harmonic, transverse frequencies. Stability away from Γ wasn't calculated. Intensities are areas, averaged over directions and for a mole of the formula as it's written. A relative one has the largest as 100, and is null where symmetry forbids the line. Brackets give the direction of the field that is absorbed. Only the main shares of the kinetic energy are given.", "The remaining notes are on the crystal's structure and ground state.", "In an intermetallic compound, boride, carbide or silicide of a transition metal, the gap in r²SCAN can be too wide as well as too narrow."], "caution": "Some of these results are doubtful; see the notes after them.", "structure": {"cell": {"a": 5.678, "c": 5.279}, "sites": [["Cs", "2d", "1/3", "2/3", 0.2758], ["Pd", "1a", 0, 0, 0], ["C", "2c", 0, 0, 0.3804]], "relaxed_in": "r²SCAN", "starting_structure": "a measured one from the Crystallography Open Database"}, "values": {"infrared_active_lines": 4, "strongest_line_cm-1": 297, "its_intensity_km_per_mol": 176, "total_intensity_km_per_mol": 376, "highest_polar_longitudinal_frequency_cm-1": 505, "lines": [{"frequency_cm-1": 27, "symmetry": "A2u (∥ c)", "relative_intensity": 25, "raman_active": false, "kinetic_energy": "Pd 54%, Cs 33%"}, {"frequency_cm-1": 48, "symmetry": "A1g", "relative_intensity": null, "raman_active": true, "kinetic_energy": "Cs 100%"}, {"frequency_cm-1": 68, "symmetry": "Eg", "relative_intensity": null, "raman_active": true, "kinetic_energy": "Cs 100%"}, {"frequency_cm-1": 86, "symmetry": "Eu (⊥ c)", "relative_intensity": 67, "raman_active": false, "kinetic_energy": "Pd 62%, Cs 32%"}, {"frequency_cm-1": 297, "symmetry": "Eu (⊥ c)", "relative_intensity": 100, "raman_active": false, "kinetic_energy": "C 89%", "motion": "shifts C₂ groups"}, {"frequency_cm-1": 362, "symmetry": "Eg", "relative_intensity": null, "raman_active": true, "kinetic_energy": "C 100%", "motion": "turns C₂ groups"}, {"frequency_cm-1": 504, "symmetry": "A2u (∥ c)", "relative_intensity": 22, "raman_active": false, "kinetic_energy": "C 81%, Pd 19%", "motion": "shifts C₂ groups"}, {"frequency_cm-1": 1860, "symmetry": "A1g", "relative_intensity": null, "raman_active": true, "kinetic_energy": "C 100%", "motion": "stretches C–C"}]}, "measured": ["The measured highest zone-centre phonon that isn't an LO mode is 1841 cm⁻¹ (quoted by Billetter, thesis, 2010).", "A measured frequency includes anharmonicity, which a harmonic one leaves out, and a mode that the measurement doesn't see can lie higher."], "ground_state": {"method": "r²SCAN", "program": "dft", "energy_above_hull_meV_per_atom": 0, "magnetic_order": "none"}, "notes_on_the_results": {"notes": ["The Born charges, as means over directions and each element's atoms, are 1.22 for Cs, −1.50 for Pd and −0.47 for C. A line's dipole needn't follow from the mean Born charges, since their principal values run from −2.50 to −1.00 for Pd and from −0.83 to 0.25 for C.", "The polar mode at 27 cm⁻¹ is so soft that a small error in the forces would move it far."]}, "run_times": {"this_property": ["r²SCAN DFPT Γ-point phonons, permittivity and Born charges with their ground state (5 atoms, 5×5×5 k-mesh, 392-point k-mesh for the density and further k-points of its own for the field's response): 77 s on 4 vCPUs (Intel Xeon 6975P-C).", "r²SCAN DFPT Γ-point phonons with their ground state (5 atoms, 486 k-points): 23 s on 16 vCPUs (AMD EPYC).", "Together these used 11 vCPU-minutes."]}}